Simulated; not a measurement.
{"material": "amorphous SiO₂/largely crystalline HfO₂ with an oxide layer of 75% Ca and 25% Sr", "family": "dipole layers between amorphous silica and largely crystalline hafnia", "design": {"dopant": "Sr", "codopant": "Ca", "share": 75}, "added_cations_1e14_per_cm2": {"Ca": 5.44, "Sr": 1.81}, "method": "Learned potentials made this structure. NEP89 quenched the two films, and PET-MAD relaxed them, and then, with every mass set to 25 u, melted the middle of the stack at 5000 K, held it at 3200 K for 4.5 ps, cooled it to 1400 K in 9 ps and then to 100 K, and relaxed it. r²SCAN at 500 eV (PAW, Γ point, dipole correction) then relaxed it for up to 12 steps, towards 0.12 eV/Å. Atoms tagged 0 stayed where the potentials put them, and those tagged 2 moved as one body. The undoped stacks' and crystalline oxides' values were calculated beforehand in the DFT code, with the same PAW files. A threshold shift is the vacuum step of a blank, which is the same stack with a layer of HfO₂, less this stack's.", "check_against_measurements": "This method missed its check: for six elements, differences between mean shifts were 0.32 V off, where 0.25 was allowed and predicting no change gives 0.44. That supports a large change's direction, and not its size. The other quantities are unchecked. No measured shift was compared for Ca. Measured with Sr alone, in other stacks: the most negative of five caps of unknown dose (Kirsch et al., Applied Physics Letters, 2008), whose shifts were 0.25 to 0.6 V in size (Sivasubramani et al., VLSI Symposium 2007).", "limits": "There is no silicon channel, gate metal or fixed charge, and the layer was put at the interface by hand. The potentials have no explicit long-range electrostatics. PET-MAD's energies favour large dipoles more than r²SCAN's do, so it probably exaggerates differences between layers. The slab's free faces can set its gap. The melt's height is fixed by an assumed volume for each oxide, which the added thickness mostly repeats.", "note": "This is one small glass. Its step scatters from glass to glass by 0.6 to 1.2 V, depending on the layer, so only the mean of many is a prediction. A state's shares are as the DFT code divides it among the atoms, and another division would give other shares.", "zero_of_the_shifts": "The blank only adds HfO₂ to HfO₂, which should shift nothing, yet its vacuum step lies 0.26 ± 0.05 V from that of the stack with no layer, for an unknown cause. So the zero of these shifts is unsure by about that much, and those from the blank were mostly more negative than the measured ones.", "threshold_shift_of_all_cells_V": {"mean": -0.994, "standard_error": 0.088, "cells": 128, "mean_from_the_stack_with_no_layer": -0.729}, "r2SCAN": {"vacuum_step_hafnia_less_silica_eV": -1.696, "slab_gap_eV": 3.648, "highest_filled_state_shares": {"Si": 0.05, "O": 0.94, "Hf": 0.0, "Ca": 0.0, "Sr": 0.01}, "lowest_empty_state_shares": {"Si": 0.0, "O": 0.43, "Hf": 0.54, "Ca": 0.01, "Sr": 0.02}, "threshold_shift_V": 0.216, "largest_force_left_eV_per_angstrom": 0.073, "dopants": {"Ca": {"effective_coordination_number": 4.68, "oxygen_bond_angstrom": 2.334, "share_of_its_oxygens_on_Si": 0.43, "share_of_its_oxygens_on_Hf": 0.61}, "Sr": {"effective_coordination_number": 4.26, "oxygen_bond_angstrom": 2.451, "share_of_its_oxygens_on_Si": 0.75, "share_of_its_oxygens_on_Hf": 0.25}}, "Si_O_Si_bridges": 43, "oxygens_on_one_Si": 10, "O_O_bonds": 0}, "structure_from_the_learned_potentials": {"cell_angstrom": [10.5, 10.5, 29.0], "elements": "Si O Si O O O O O O Si O O Si O O O Si O O O Si O O O Si O O O O O Si O Si Si Si Si Si Si O O O O O Si Si O O O Si O O Si O Si Si O O Si O Si O O O O Si O O O O O Si O O Hf O O O O O O O O Hf Hf O Hf O O Hf O O O O O O O O O Hf Hf Hf Hf Hf Hf Hf O Hf O O O O O Hf Hf Hf Hf O O O Hf O O O Hf O O O Hf O O O O O Hf Hf O O O O Hf O Hf O O O Ca O Sr O Ca Ca O O O O O Ca Ca Ca Sr", "tags": "0010100110000100011111110000010100001110001101101101011001100100011011102112212211121121212121122212121112211112112122112222112222121221121212211111111111111111", "positions_angstrom": [[4.132, 8.754, 6.064], [2.688, 8.373, 5.362], [9.637, 10.322, 16.399], [7.721, 10.191, 6.425], [10.025, 8.805, 16.177], [3.812, 10.216, 6.671], [1.936, 1.716, 6.182], [4.364, 2.802, 10.452], [1.783, 9.478, 11.588], [5.612, 3.394, 6.775], [0.353, 2.418, 8.272], [10.269, 0.332, 6.778], [8.254, 7.881, 8.599], [9.353, 2.807, 10.461], [8.756, 3.938, 8.034], [3.432, 5.638, 8.482], [9.342, 2.672, 8.865], [0.636, 1.334, 13.821], [0.749, 7.255, 12.525], [6.858, 2.46, 10.832], [1.054, 8.819, 12.869], [6.242, 4.947, 10.418], [8.692, 1.112, 12.437], [1.411, 6.224, 10.096], [0.407, 1.832, 6.733], [3.043, 1.366, 8.451], [9.001, 9.326, 8.582], [4.945, 4.82, 6.352], [0.233, 7.231, 5.683], [8.552, 0.032, 17.66], [9.237, 6.753, 6.122], [3.31, 8.012, 9.993], [8.638, 3.799, 6.407], [2.546, 6.866, 9.107], [3.883, 5.871, 6.927], [1.753, 7.31, 6.209], [1.034, 5.881, 11.635], [3.245, 1.602, 10.036], [8.919, 0.452, 15.008], [9.83, 2.774, 5.906], [2.514, 5.866, 6.032], [5.71, 3.415, 8.38], [8.303, 3.557, 12.842], [9.775, 0.554, 13.532], [7.04, 8.724, 6.206], [2.001, 1.931, 10.918], [10.1, 5.124, 11.761], [8.46, 1.379, 8.387], [5.796, 3.422, 10.003], [1.894, 8.833, 14.237], [4.424, 7.41, 6.952], [8.915, 5.095, 12.865], [5.634, 8.903, 5.401], [6.866, 6.347, 10.984], [8.278, 2.455, 11.618], [9.16, 6.843, 7.745], [8.917, 5.226, 5.694], [3.313, 9.295, 11.016], [5.69, 7.304, 11.457], [3.354, 1.25, 6.883], [6.888, 8.104, 7.727], [7.864, 7.154, 9.977], [7.098, 3.296, 6.11], [4.581, 2.198, 6.371], [8.854, 0.055, 7.537], [10.058, 9.48, 13.124], [3.897, 0.134, 10.369], [1.863, 7.658, 7.829], [2.136, 5.086, 12.46], [4.226, 9.161, 12.34], [5.365, 8.119, 12.847], [8.114, 7.74, 5.459], [9.146, 1.501, 23.584], [6.796, 1.519, 18.202], [8.096, 4.905, 19.971], [6.337, 1.499, 23.634], [9.147, 5.004, 23.582], [7.996, 8.638, 19.881], [1.407, 3.25, 21.822], [3.902, 8.5, 23.585], [5.592, 6.697, 17.943], [0.12, 4.977, 19.855], [4.699, 3.14, 16.161], [10.441, 10.248, 23.211], [6.534, 4.648, 16.255], [4.234, 3.225, 19.593], [3.897, 1.506, 23.58], [5.291, 1.424, 19.699], [7.774, 1.501, 22.111], [5.62, 3.216, 18.098], [3.938, 6.749, 21.625], [0.488, 0.662, 16.787], [9.153, 8.502, 23.585], [3.867, 1.714, 15.058], [2.933, 6.519, 17.833], [3.894, 5.004, 23.586], [6.336, 4.999, 23.635], [3.932, 3.257, 21.625], [6.816, 4.996, 18.317], [5.191, 6.75, 23.211], [6.786, 8.354, 18.138], [2.526, 5.001, 22.109], [9.497, 3.256, 19.496], [9.545, 6.746, 19.446], [4.13, 6.774, 19.469], [6.657, 3.251, 21.822], [10.444, 6.75, 23.206], [2.762, 1.578, 19.968], [9.192, 5.465, 14.394], [8.044, 1.477, 19.923], [0.101, 1.368, 19.542], [9.183, 3.249, 21.628], [1.555, 5.018, 18.367], [1.65, 1.615, 18.252], [7.774, 5.001, 22.111], [4.174, 10.178, 19.433], [9.186, 10.249, 21.627], [1.087, 5.001, 23.632], [8.099, 6.671, 18.09], [9.38, 10.219, 19.613], [1.087, 1.499, 23.638], [6.343, 8.502, 23.636], [6.66, 10.249, 21.819], [5.186, 3.251, 23.209], [5.31, 5.012, 19.759], [5.818, 10.243, 17.868], [6.662, 6.752, 21.824], [5.194, 10.249, 23.209], [1.41, 10.251, 21.823], [3.937, 10.247, 21.628], [0.318, 6.465, 17.862], [9.187, 6.752, 21.625], [5.295, 8.488, 19.604], [2.529, 8.502, 22.111], [2.523, 1.501, 22.112], [2.862, 10.453, 17.827], [2.794, 4.933, 19.969], [1.413, 6.752, 21.817], [3.881, 4.657, 15.311], [10.437, 3.249, 23.211], [0.005, 8.62, 19.422], [7.778, 8.501, 22.112], [1.094, 8.499, 23.634], [2.832, 8.492, 19.921], [4.594, 7.176, 13.895], [2.201, 0.272, 15.233], [8.213, 3.261, 17.941], [2.551, 2.811, 12.932], [6.895, 8.342, 16.146], [5.45, 6.444, 15.709], [8.231, 3.463, 15.571], [7.741, 6.089, 12.341], [3.092, 3.152, 17.795], [0.493, 3.327, 17.937], [6.642, 8.852, 13.496], [6.534, 1.885, 16.133], [6.267, 10.323, 15.222], [1.52, 8.386, 17.837], [8.556, 7.82, 14.609], [2.429, 6.385, 14.426]]}, "structure_after_r2SCAN": {"cell_angstrom": [10.5, 10.5, 29.0], "elements": "Si O Si O O O O O O Si O O Si O O O Si O O O Si O O O Si O O O O O Si O Si Si Si Si Si Si O O O O O Si Si O O O Si O O Si O Si Si O O Si O Si O O O O Si O O O O O Si O O Hf O O O O O O O O Hf Hf O Hf O O Hf O O O O O O O O O Hf Hf Hf Hf Hf Hf Hf O Hf O O O O O Hf Hf Hf Hf O O O Hf O O O Hf O O O Hf O O O O O Hf Hf O O O O Hf O Hf O O O Ca O Sr O Ca Ca O O O O O Ca Ca Ca Sr", "tags": "0010100110000100011111110000010100001110001101101101011001100100011011102112212211121121212121122212121112211112112122112222112222121221121212211111111111111111", "positions_angstrom": [[4.132, 8.754, 6.064], [2.688, 8.373, 5.362], [9.567, 10.121, 16.197], [7.721, 10.191, 6.425], [9.909, 8.599, 15.952], [3.812, 10.216, 6.671], [1.936, 1.716, 6.182], [4.344, 2.797, 10.458], [1.76, 9.397, 11.528], [5.612, 3.394, 6.775], [0.353, 2.418, 8.272], [10.269, 0.332, 6.778], [8.254, 7.881, 8.599], [9.34, 2.809, 10.452], [8.756, 3.938, 8.034], [3.432, 5.638, 8.482], [9.342, 2.672, 8.865], [0.642, 1.264, 13.717], [0.659, 7.171, 12.475], [6.83, 2.354, 10.77], [1.023, 8.719, 12.79], [6.302, 4.864, 10.426], [8.691, 1.047, 12.338], [1.406, 6.212, 10.077], [0.407, 1.832, 6.733], [3.043, 1.366, 8.451], [9.001, 9.326, 8.582], [4.945, 4.82, 6.352], [0.233, 7.231, 5.683], [8.482, -0.188, 17.447], [9.237, 6.753, 6.122], [3.338, 8.004, 9.958], [8.638, 3.799, 6.407], [2.546, 6.866, 9.107], [3.883, 5.871, 6.927], [1.753, 7.31, 6.209], [0.972, 5.813, 11.583], [3.216, 1.604, 10.031], [8.919, 0.38, 14.861], [9.83, 2.774, 5.906], [2.514, 5.866, 6.032], [5.71, 3.415, 8.38], [8.228, 3.493, 12.768], [9.785, 0.486, 13.412], [7.04, 8.724, 6.206], [1.966, 1.927, 10.901], [10.024, 5.075, 11.656], [8.46, 1.379, 8.387], [5.787, 3.372, 9.99], [1.86, 8.704, 14.16], [4.424, 7.41, 6.952], [8.883, 5.012, 12.801], [5.634, 8.903, 5.401], [6.863, 6.298, 10.951], [8.246, 2.386, 11.551], [9.16, 6.843, 7.745], [8.917, 5.226, 5.694], [3.295, 9.282, 10.973], [5.617, 7.191, 11.368], [3.354, 1.25, 6.883], [6.888, 8.104, 7.727], [7.86, 7.142, 9.978], [7.098, 3.296, 6.11], [4.581, 2.198, 6.371], [8.854, 0.055, 7.537], [10.041, 9.414, 13.002], [3.868, 0.14, 10.367], [1.863, 7.658, 7.829], [2.052, 5.016, 12.429], [4.212, 9.144, 12.293], [5.309, 8.039, 12.733], [8.114, 7.74, 5.459], [9.082, 1.223, 23.323], [6.741, 1.232, 17.978], [8.024, 4.628, 19.719], [6.273, 1.221, 23.373], [9.082, 4.725, 23.321], [7.943, 8.358, 19.614], [1.343, 2.972, 21.562], [3.838, 8.222, 23.324], [5.509, 6.404, 17.624], [0.044, 4.732, 19.606], [4.719, 2.908, 15.929], [10.377, 9.97, 22.95], [6.503, 4.304, 16.008], [4.166, 2.957, 19.335], [3.833, 1.228, 23.319], [5.221, 1.145, 19.453], [7.71, 1.223, 21.85], [5.579, 2.945, 17.883], [3.874, 6.471, 21.364], [0.442, 0.393, 16.619], [9.088, 8.224, 23.324], [3.973, 1.43, 14.84], [2.839, 6.244, 17.538], [3.83, 4.726, 23.325], [6.272, 4.721, 23.374], [3.868, 2.979, 21.364], [6.752, 4.718, 18.076], [5.127, 6.472, 22.95], [6.714, 8.059, 17.874], [2.461, 4.723, 21.848], [9.44, 2.988, 19.255], [9.467, 6.502, 19.186], [4.049, 6.498, 19.178], [6.593, 2.972, 21.561], [10.38, 6.472, 22.946], [2.704, 1.315, 19.724], [9.203, 5.337, 14.322], [7.982, 1.208, 19.69], [0.043, 1.107, 19.32], [9.119, 2.971, 21.367], [1.458, 4.77, 18.117], [1.596, 1.363, 18.037], [7.71, 4.723, 21.85], [4.12, 9.895, 19.168], [9.122, 9.971, 21.366], [1.023, 4.723, 23.371], [8.019, 6.387, 17.835], [9.328, 9.956, 19.367], [1.022, 1.221, 23.377], [6.279, 8.224, 23.376], [6.596, 9.971, 21.558], [5.122, 2.973, 22.948], [5.24, 4.756, 19.499], [5.735, 9.961, 17.621], [6.598, 6.474, 21.563], [5.13, 9.971, 22.948], [1.346, 9.973, 21.562], [3.872, 9.969, 21.367], [0.226, 6.216, 17.605], [9.122, 6.474, 21.364], [5.23, 8.188, 19.338], [2.465, 8.224, 21.85], [2.459, 1.223, 21.851], [2.818, 10.212, 17.569], [2.722, 4.664, 19.7], [1.349, 6.474, 21.556], [3.905, 4.37, 14.962], [10.373, 2.971, 22.95], [-0.051, 8.366, 19.157], [7.714, 8.223, 21.851], [1.029, 8.221, 23.373], [2.766, 8.214, 19.64], [4.521, 7.131, 13.802], [2.202, 0.142, 15.072], [8.166, 2.983, 17.71], [2.656, 2.793, 12.895], [6.847, 8.11, 15.906], [5.612, 6.158, 15.355], [8.245, 3.136, 15.381], [7.708, 6.059, 12.343], [3.05, 2.878, 17.517], [0.436, 3.061, 17.696], [6.621, 8.744, 13.327], [6.516, 1.6, 15.937], [5.975, 10.106, 15.06], [1.428, 8.15, 17.54], [8.523, 7.741, 14.324], [2.408, 6.254, 14.415]]}, "run_times": ["melt and quench of 2 cells with the learned potential PET-MAD, 64 runs (160 atoms): 1,913 to 5,039 s each on 4 vCPUs (AMD EPYC, Intel Xeon).", "r²SCAN relaxation, 128 runs (160 atoms): 140 to 830 s each on 16 vCPUs (AMD EPYC, Intel Xeon).", "HSE06 single point, 4 runs (160 atoms): 437 to 638 s each on 16 vCPUs (AMD EPYC)."]}